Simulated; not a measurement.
{"step": "HCOOH* → COOH* + H*", "covered_by": "(MeCp)*, 3 in the cell, or 1.7 a nm²", "abbreviations": {"MeCp": "methylcyclopentadienyl, C6H7"}, "face": "Rh(211)", "about": "Part of a network of reactions for the thermal atomic layer deposition of Rh on itself. The slab was cut from the crystal at rev-vdW-DF2's lattice (a = 3.811 Å), and is 8.4 Å thick, with its lowest 50% of atoms held. It has (111) terraces three atoms wide, between (100) steps. In rev-vdW-DF2's tests of this slab with Cl, CO and an adatom, a finer k-mesh than the energies' moved an energy of adsorption by up to 0.02 eV (1.3%), a wider cell (where the site was the same) by 0.006 eV (0.4%), and more held layers by 0.03 eV (1.7%), where the percentages are of those energies' mean size. The clean slab has no moment in rev-vdW-DF2, but r²SCAN+rVV10 has a magnetic state that is 2 meV an atom lower, which isn't used.", "method": "Plane-wave PAW DFT in our DFT code. rev-vdW-DF2 made the structures and vibrations, from starts that learned potentials proposed, and r²SCAN+rVV10, optB88-vdW and RPBE are single points on those structures. optB88-vdW is close kin to rev-vdW-DF2, so their agreement shows little. RPBE has no dispersion, so it binds large fragments too weakly, to the slab and to each other. A star marks what is adsorbed. Energies are electronic, with no zero-point energy unless they say so. PET-MAD ran with D3 dispersion. The slab is Rh120, with its lowest 60 atoms held, in a cell of 1.78 nm² by 25 Å, with a dipole correction. Its k-mesh is 2×2 shifted for structures and 2×2 shifted for energies, which are extrapolated from a Gaussian smearing of 0.2 eV. Each energy had a search for lower electronic states. rev-vdW-DF2's also tested for a magnet, and the other methods have spin only where it found one. In a bond or a structure the slab's atoms are marked (s) and the layer's (l), and z is from the slab's highest atom under the layer alone. Atoms count as bonded within 1.22 times the sum of their covalent radii plus 0.1 Å, and hollows of different stacking aren't told apart. Wavenumbers are with the slab held still, so by the reduced mass the stretch of a bond to one of its atoms is too low, by up to about half where that atom is much the lighter. The layer is held still too, so the stretch of a heavy atom's bond to one of its light atoms can be several times too low. The layer's copies are spectators, and whatever the equation names is added to them. Every structure has that same count, which stay whole on the slab but are arranged anew, and its energy is taken against the layer alone, as its own search arranged it, which needn't be the lowest way. What is added can squeeze the spectators into the rest of a small cell, which can cost more than on a wide face at this coverage. Only a metal atom that is added, bare or in a complex, may bond to spectators, and not if one of its ligands is their like. Any other bond to one counts as another species, and so as another step. Whether such a layer would form, or last at a process's temperature, isn't tested here. Each reactant and product is at its lowest found, in a cell of its own with the whole layer.", "the_layer_alone_in_rev-vdW-DF2": {"copies_by_their_bonds": {"C to 1 Rh (×5)": 3}}, "search": "The learned potential PET-MAD began 18 scans and 40 guesses with the bonds half made, tried tops in 64 further arrangements of the spectators, and refined the lowest. DFT tried 4 of its lowest paths, and a lower one may exist. Moves between sites, of the spectators too, are taken to be faster than the step.", "known_errors": ["Against 15 barriers of small molecules on Ru, Rh, Ir and NiAl, derived from measurements (three are those of functionals that match molecular beams, one of them RPBE), the mean absolute error was 0.41 eV (46% of the mean size) in rev-vdW-DF2, 0.50 (55%) in r²SCAN+rVV10, 0.35 (39%) in optB88-vdW and 0.16 (18%) in RPBE. On average rev-vdW-DF2 put the 7 from the gas 0.56 eV (77%) too low, the 5 splittings on the surface 0.29 eV (31%) too low and the 3 recombinations 0.28 eV (22%) too high. In rev-vdW-DF2, 29 differences between them of over 0.2 eV (0.87 on average) were 58% off, and 86% had the right sign. So rev-vdW-DF2 missed our pass mark (0.2 eV and 25%, with differences under 50% off and 85% right in sign). RPBE met it. Trends between faces are barely tested. No measured case had a halogen, a precursor or a large ligand, or was on Mo or a silicide.", "That check is of clean faces. Among spectators only two values were checked, water's binding among O on Ru and CO's barrier to burning among O on Rh (with 0.44 of a layer, against the measured 0.5), and the mean absolute error was 0.18 eV (20% of the mean size) in rev-vdW-DF2, 0.33 (37%) in r²SCAN+rVV10, 0.18 (21%) in optB88-vdW and 0.27 (30%) in RPBE. These are too few for a pass.", "A lower arrangement may exist. A fragment that is no step's reactant has seldom had such a start.", "Of 161 random states and tops on covered faces, a search twice as long from another seed found one lower by over 0.1 eV for 29 (18%), by 1.12 eV at most, and only a higher one for 25. It found one for 1 of the 2 that had none.", "In 14 random cases with no spin in the narrower cells, VASP's r²SCAN+rVV10 gave the saddles' heights over their two ends within 0.008 eV of this program's on average (1.0% of their mean size), and 0.04 eV at worst."], "outcome": "On the lowest proposed path DFT found no saddle, and its start relaxed straight to the products. The top is no stationary point: DFT relaxed it with its reacting coordinates held where PET-MAD's path was highest, and with springs on any other bond within the adsorbate that was about to part.", "top_above_the_reactants_eV": {"covered": {"r²SCAN+rVV10": -0.02, "optB88-vdW": 0.15, "RPBE": 0.12}, "clean": {"rev-vdW-DF2": 0.16, "r²SCAN+rVV10": 0.08, "optB88-vdW": 0.23, "RPBE": 0.25}}, "top_above_the_free_molecule_eV": {"covered": {"r²SCAN+rVV10": -1.22, "optB88-vdW": -0.93, "RPBE": -0.15, "signs": "agree"}, "clean": {"rev-vdW-DF2": -0.84, "r²SCAN+rVV10": -1.11, "optB88-vdW": -0.8, "RPBE": -0.13}}, "top_above_the_products_eV": {"covered": {"r²SCAN+rVV10": 0.83, "optB88-vdW": 0.82, "RPBE": 1.02}, "clean": {"rev-vdW-DF2": 0.72, "r²SCAN+rVV10": 0.77, "optB88-vdW": 0.74, "RPBE": 0.74}}, "reaction_energy_eV": {"covered": {"rev-vdW-DF2": -0.74, "r²SCAN+rVV10": -0.85, "optB88-vdW": -0.67, "RPBE": -0.89, "range": "0.22 eV, 28% of their mean size (0.18 eV without RPBE)", "signs": "agree"}, "clean": {"rev-vdW-DF2": -0.56, "r²SCAN+rVV10": -0.69, "optB88-vdW": -0.51, "RPBE": -0.49}}, "rates": {"about": "By transition-state theory, at kT/h over the highest in free energy of the top and the two sides, with no tunnelling, diffusion or count of equivalent paths. Where two fragments meet, a constant is per site, and is to be multiplied by both coverages. The adsorbate's atoms vibrate harmonically on a rigid slab, with imaginary modes and those under 50 cm⁻¹ raised to that, which understates the entropy of what is loosely bound. They leave out the layer's own vibrations and the entropy of its arrangements.", "°C": [200, 300, 400], "forward": {"rev-vdW-DF2_zero_point_change_to_the_top_eV": -0.1, "rev-vdW-DF2_prefactor_over_the_top_at_300_°C_per_s": "1.5e+12", "log10_rate_constant_per_s": {"rev-vdW-DF2": [12.5, 12.4, 12.4], "r²SCAN+rVV10": [13.0, 13.1, 13.1], "optB88-vdW": [11.6, 11.7, 11.8], "RPBE": [11.9, 12.0, 12.0], "range": [1.4, 1.4, 1.3], "range_without_RPBE": [1.4, 1.4, 1.3]}}, "backward": {"rev-vdW-DF2_zero_point_change_to_the_top_eV": 0.0, "rev-vdW-DF2_prefactor_over_the_top_at_300_°C_per_s": "4.3e+12", "log10_rate_constant_per_s": {"rev-vdW-DF2": [3.9, 5.5, 6.6], "r²SCAN+rVV10": [3.3, 5.2, 6.4], "optB88-vdW": [3.8, 5.4, 6.5], "RPBE": [1.8, 3.7, 5.0], "range": [2.1, 1.8, 1.6], "range_without_RPBE": [0.6, 0.3, 0.2]}}, "from_the_gas": {"about": "Of an ideal gas that is trapped at every collision, and then either leaves or takes this step, on 15 sites a nm². It assumes a free way to where the path begins, which may be a ready hole in the layer, so the real chance may be orders of magnitude lower.", "collisions_per_site_and_s_at_10_Pa": [12000.0, 11000.0, 10000.0], "log10_chance_per_collision_if_the_way_in_is_free": {"rev-vdW-DF2": [0.0, 0.0, 0.0], "r²SCAN+rVV10": [0.0, 0.0, 0.0], "optB88-vdW": [0.0, 0.0, 0.0], "RPBE": [-1.9, -2.2, -2.4], "range": [1.9, 2.2, 2.4], "range_without_RPBE": [0.0, 0.0, 0.0]}}}, "in_rev-vdW-DF2": {"apart": {"HCOOH*": "O to 1 Rh", "H*": "H to 2 Rh", "COOH*": "O to 1 Rh; C to 1 Rh"}, "along_the_path": {"top": {"eV_against_the_top_on_the_structures_mesh": 0.0, "parting_C2–H3_Å": 1.39, "bonded": "O to 1 Rh; C to 1 Rh; H to 1 Rh"}, "after": {"eV_against_the_top_on_the_structures_mesh": -0.69, "parting_C2–H3_Å": 2.76, "bonded": "O to 1 Rh; C to 1 Rh; H to 3 Rh"}}, "at_the_top": {"bonds_to_the_slab_Å": {"O1–Rh(s)": [2.17], "C2–Rh(s)": [1.99], "H3–Rh(s)": [1.67]}, "own_bonds_Å": {"O1–C2": 1.26, "C2–H3": 1.39, "C2–O4": 1.36, "O4–H5": 0.98}, "bader_charge_e": -0.33, "bader_charges_e": {"O1": -1.09, "C2": 1.28, "H3": -0.01, "O4": -1.06, "H5": 0.56}, "work_function_eV": {"the_layer_alone": 4.05, "with_it": 4.17}, "wavenumbers_cm-1": "320i 63 103 156 252 329 566 641 700 781 1060 1213 1445 1767 3494", "to_the_nearest_spectators_Å": ["O1–H(l) 2.47", "O4–H(l) 2.59", "H5–H(l) 2.75"], "structure_Å": "O1 0.00 0.00 1.93; C2 -0.23 1.22 1.73; H3 -1.56 1.57 1.53; O4 0.32 2.09 2.62; H5 0.07 2.99 2.31; Rh(s) -0.40 -0.82 -0.04; Rh(s) -0.98 1.84 0.00; H(l) 0.95 -2.12 2.75; H(l) 2.71 2.62 1.74; H(l) 0.90 5.56 1.80"}}, "notes": ["Some of the clean face's values are from a cell of another width."], "doubts": ["The barrier to getting through the layer from the gas has no estimate here, and may be what limits this step."], "run_times": ["a search for a fragment's layers with the learned potential PET-MAD (250 atoms): 10,582 s on 16 vCPUs (AMD EPYC).", "anneals by molecular dynamics, and relaxations with a learned potential, and not DFT (159 atoms): 96 s on one shared H100.", "relaxations with a learned potential, and not DFT (159 atoms): 2 s on one shared H100.", "rev-vdW-DF2 relaxation of a slab in our DFT code, 4 runs (159 atoms): 344 to 1,196 s each on 16 vCPUs (AMD EPYC).", "rev-vdW-DF2 single point on a slab in our DFT code, with a search for lower electronic states, 4 runs (159 to 164 atoms): 113 to 1,516 s each on 16 vCPUs (AMD EPYC, Intel Xeon).", "a search for a fragment's poses with the learned potential PET-MAD (125 atoms): 779 s on 16 vCPUs (AMD EPYC).", "a search for a step's saddles with the learned potential PET-MAD, 2 runs (125 to 164 atoms): 2,108 to 3,874 s each on 16 vCPUs (AMD EPYC, Intel Xeon).", "a search for a fragment's poses among spectators with the learned potential PET-MAD (164 atoms): 591 s on 16 vCPUs (Intel Xeon).", "rev-vdW-DF2 search for a saddle and its ends in our DFT code, with the learned potential PET-MAD choosing the steps (164 atoms): 5,346 s on 16 vCPUs (Intel Xeon).", "r²SCAN+rVV10 single point on a slab in our DFT code, with a search for lower electronic states, 2 runs (159 to 164 atoms): 660 to 735 s each on 16 vCPUs (Intel Xeon).", "optB88-vdW single point on a slab in our DFT code, with a search for lower electronic states, 2 runs (159 to 164 atoms): 123 to 133 s each on 16 vCPUs (AMD EPYC).", "RPBE single point on a slab in our DFT code, with a search for lower electronic states, 2 runs (159 to 164 atoms): 78 to 156 s each on 16 vCPUs (AMD EPYC, Intel Xeon).", "rev-vdW-DF2 force constants of an adsorbate by finite differences in our DFT code (164 atoms): 3,718 s on 16 vCPUs (Intel Xeon)."]}